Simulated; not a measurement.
{"title": "The resistivity that dilute Pd adds to Al", "method": "Plane-wave PAW DFT in our DFT code, at 570 eV with a Fermi–Dirac smearing of 0.1 eV. In a small cell of 64 sites, r²SCAN relaxed each defect from one or more shaken starts with no symmetry, and the lowest end was searched for lower electronic and magnetic states in each functional but LAK, which is run without spin, and only where r²SCAN finds no moment. A moment that gains under 0.01 eV is dropped. That form, and up to two within 0.2 eV of it, were then relaxed with their symmetry held in a large cell of 216 sites at the crystal's own lattice, which chose between them. The resistivity is that of a lone defect in the infinite metal, to all orders in the large cell's self-consistent potential (on 4×4×4 k-points), and is averaged over its equivalent sites and orientations. One at.% is one defect for each 100 of the crystal's atoms. PBEsol, RPBE and LAK take the same structure, scaled to their own volume of the crystal. It's the cold, dilute limit, with no phonons, clusters or Kondo effect, and with no spin–orbit coupling unless that is named.", "our tests": "In our r²SCAN tests on about ten symmetric defects in six good metals, a denser mesh or a smearing of 0.04 eV changed the resistivity by at most 2%, and a cell of half the size by at most 4% (or 5% for one very weak scatterer). On 28 impurities' places, about twice as many fresh starts of the same kinds found nothing lower by more than about 0.01 eV, but other kinds of start often did. The functionals' spread is no bound on the error. Where H, B, C, N, O, F, P, S, Cl or Ar stands for a host atom, it was also searched from farther off that site. That found a lower form or pair at about one site in five, as their records say. Other guests had that search only in a few roomy hosts. About 600 of the searched sites also had a wider search in VASP, which led to a still lower form or pair at about 4% of them, so some of the rest probably have one too.", "lab check": "This method passed its lab check on elemental metals. The main method differed from the measured residual resistivities of 67 solutes and vacancies, in 12 elemental metals, by 30% on average, where our limit for passing is 35%. The 6 vacancies were off by a factor of 1.6 on average (5 too high), and the 12 solutes in cobalt by a factor of 1.6 on average (11 too low). The worst was a magnetic solute, too low by a factor of 4.9 in r²SCAN, but within a quarter in three other functionals. The main method differed from 6 less certain values, among them Ru's only two, by a factor of 2.3 on average. We found no measurement for Rh, Ir or a compound.", "host": {"formula": "Al", "structure": "fcc", "space group": "Fm-3m (225)", "a, b and c in r²SCAN, Å": [3.995, 3.995, 3.995]}, "defects": [{"defect": "Pd on the Al site", "the added resistivity in the dilute limit, in µΩ·cm per at.%, as a mean over directions": {"r²SCAN": 2.48, "PBEsol": 2.25, "RPBE": 2.15, "LAK": 2.47}, "the methods' range, as % of their mean": 14, "that resistivity from the small cell, in r²SCAN": {"relaxed": 2.49, "with the host's atoms left on their sites": 2.52}, "the relaxed defect, in r²SCAN": {"nearest atoms' distances from it, Å (and those of their sites in the perfect crystal)": ["12 Al at 2.80 (2.83)"], "largest move of a host atom, Å": 0.03, "swelling of the crystal at a fixed number of sites, Å³, from the stress": -3.8}, "search": {"starts": 1}}], "series": ["The resistivity of Pd in place of an atom in conductors for wiring", "The resistivity of foreign atoms on the Al site of Al"], "structures, in r²SCAN": {"crystal": {"primitive vectors, Å": [[0.0, 1.9977, 1.9977], [1.9977, 0.0, 1.9977], [1.9977, 1.9977, 0.0]], "atoms, Å": ["Al 0 0 0"], "supercell, in primitive vectors": [[6, 0, 0], [0, 6, 0], [0, 0, 6]]}, "Pd on the Al site": {"place in the crystal, Å": [0.0, 0.0, 0.0], "nearest atoms, from there": ["Pd 0 0 0", "Al 1.979 1.979 0", "Al -1.979 -1.979 0", "Al 1.979 0 1.979", "Al 0 -1.979 1.979", "Al -1.979 0 -1.979", "Al 0 1.979 -1.979", "Al 0 1.979 1.979", "Al -1.979 0 1.979", "Al -1.979 1.979 0", "Al 0 -1.979 -1.979", "Al 1.979 0 -1.979", "Al 1.979 -1.979 0", "Al 0 0 4.012", "Al 0 4.012 0", "Al -4.012 0 0", "Al 4.012 0 0", "Al 0 -4.012 0", "Al 0 0 -4.012"]}}, "run_times": ["r²SCAN relaxation of the perfect crystal in our DFT code (1 atoms): 3 s on 8 vCPUs (AMD EPYC).", "r²SCAN relaxations from several starts, without symmetry, in our DFT code (64 atoms): 87 s on 16 vCPUs (AMD EPYC 9R45).", "r²SCAN search for lower electronic states in our DFT code (64 atoms): 98 s on 16 vCPUs (AMD EPYC 9755).", "PBEsol stresses of the perfect crystal, for its volume, in our DFT code (1 atoms): 5 s on 8 vCPUs (AMD EPYC).", "PBEsol search for lower electronic states in our DFT code (64 atoms): 35 s on 16 vCPUs (AMD EPYC).", "RPBE stresses of the perfect crystal, for its volume, in our DFT code (1 atoms): 6 s on 8 vCPUs (AMD EPYC).", "RPBE search for lower electronic states in our DFT code (64 atoms): 31 s on 16 vCPUs (AMD EPYC).", "r²SCAN relaxation in our DFT code (216 atoms): 38 s on 16 vCPUs (AMD EPYC 9R45).", "r²SCAN residual resistivity in our DFT code, 3 runs (64 to 216 atoms): 31 to 344 s each on 16 vCPUs (AMD EPYC, Intel Xeon).", "PBEsol residual resistivity in our DFT code (216 atoms): 268 s on 16 vCPUs (AMD EPYC 9755).", "RPBE residual resistivity in our DFT code (216 atoms): 251 s on 16 vCPUs (Intel Xeon).", "LAK stresses of the perfect crystal, for its volume, in our DFT code (1 atoms): 6 s on 8 vCPUs (AMD EPYC).", "LAK residual resistivity in our DFT code (216 atoms): 147 s on 16 vCPUs (AMD EPYC).", "r²SCAN single point on the perfect supercell in our DFT code, 2 runs (64 to 216 atoms): 6 to 13 s each on 16 vCPUs (AMD EPYC).", "PBEsol single point on the perfect supercell in our DFT code (216 atoms): 13 s on 16 vCPUs (AMD EPYC).", "RPBE single point on the perfect supercell in our DFT code (216 atoms): 14 s on 16 vCPUs (AMD EPYC).", "r²SCAN stresses of the perfect crystal, for its volume, in our DFT code (1 atoms): 4 s on 8 vCPUs (AMD EPYC)."]}